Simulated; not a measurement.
{"formula": "AgAlGeO4", "space_group": "I-4", "property": "surface energy and band edges", "of": {"face": "(1 0 1)", "terminations": ["O, with Ag at 0.52 Å beneath it as cut", "AlO, with O at 0.59 Å beneath it as cut"]}, "method": {"name": "r²SCAN on a slab", "program": "dft"}, "notes": ["The cut breaks 4.2 Ag–O (2.40 Å) and 4.2 Al–O (1.76 Å) bonds per nm², for the two new faces together.", "The slab's two sides differ, so its energy and stress are their means, and any pair of numbers is in the order of the terminations.", "The slab is bare and stoichiometric. A learned potential (PET-OMat) chose its cut.", "The remaining notes are on the crystal's structure and ground state.", "r²SCAN puts Cu's and Ag's filled d levels too high, so such a compound's gap is typically 0.8 to 1.5 eV too narrow, and can close."], "caution": "Some of these results are doubtful; see the notes after them.", "structure": {"cell": {"a": 5.059, "c": 7.82}, "sites": [["Ag", "2a", 0, 0, 0], ["Al", "2b", 0, 0, 0.5], ["Ge", "2c", 0, 0.5, 0.25], ["O", "8g", 0.1417, 0.2533, 0.3764]], "relaxed_in": "r²SCAN", "starting_structure": "a calculated one from the Alexandria database", "slab": {"atoms": 42, "thickness_A": 25.5, "surface_cell": {"a": 5.06, "b": 5.3, "gamma": 118.5}}}, "values": {"mean_surface_energy_J_per_m2": null, "ionisation_energy_eV": null, "electron_affinity_eV": null}, "ground_state": {"method": "r²SCAN", "program": "dft", "energy_above_hull_meV_per_atom": 63, "magnetic_order": "none"}, "notes_on_the_results": {"notes": ["As cut, the slab has an electric field inside, from a polar cut or from charge that passes between its sides, and it wasn't relaxed. Another termination of this face needn't have one. Such a field tilts a slab's levels, and makes its energy depend on its thickness. So its figures are unreliable, and none is given as a value."], "on_the_method": {"known_error": "None applies, since it gives no value."}}, "run_times": {"this_property": ["The learned potential PET-OMat, first guess at the structure, which DFT may not use (7 atoms): 7 s on 4 vCPUs (AMD EPYC).", "The learned potential PET-OMat, screening and relaxations of candidate slabs, 5 runs (at most 128 atoms): from 1.7 min (1 face) to 10 min (13 faces) on 16 vCPUs (AMD EPYC), summing to 19 min.", "r²SCAN single point, 16 runs: from 10 s (28 atoms, 16 k-points, cell with vacuum) to 3.0 min (77 atoms, 55 k-points, cell with vacuum) on 16 vCPUs, summing to 13 min.", "r²SCAN single point, 10 runs: from 10 s (7 atoms, 120 k-points) to 54 s (35 atoms, 12 k-points, cell with vacuum) on 4 vCPUs (Intel Xeon), summing to 3.7 min.", "r²SCAN relaxation in a fixed cell, 7 runs (cell with vacuum): from 23 s (56 atoms, 9 k-points, 7 steps) to 62 s (42 atoms, 16 k-points, 6 steps) on 16 vCPUs, summing to 4.5 min.", "r²SCAN single point with band energies, 3 runs (cell with vacuum): from 41 s (49 atoms, 12 k-points, bands at 22 k-points) to 2.2 min (42 atoms, 16 k-points, bands at 38 k-points) on 16 vCPUs, summing to 3.9 min.", "r²SCAN single point with band energies, 2 runs (7 atoms, bands at 1 k-point): 8 s (4×4×4 k-mesh) and 11 s (5×5×5 k-mesh) on 4 vCPUs (Intel Xeon).", "HSE06 single point with band energies (7 atoms, 5×5×5 k-mesh, bands at 2 k-points): 16 s on 16 vCPUs (Intel Xeon).", "HSE06 single point, 3 runs (cell with vacuum): from 26 s (28 atoms, 9 k-points) to 45 s (35 atoms, 6 k-points) on 16 vCPUs, summing to 1.7 min.", "Together these used 12 vCPU-hours.", "These runs were for 7 cuts of its faces together."]}}